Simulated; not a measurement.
{"formula": "Ag2CdGeTe4", "space_group": "I-4", "property": "lattice thermal conductivity", "of": {"temperature_K": 300}, "method": {"name": "the phonons' Boltzmann equation with three-phonon, four-phonon and isotope scattering, and wave-like tunnelling between branches, on forces from r²SCAN+rVV10", "program": "The DFT code, phono3py 4.13 and FourPhonon 1.3, with our own scripts for the force constants", "known_error": "In our test of r²SCAN near 300 K on 7 crystals with such strongly damped phonons, it was typically a factor of 1.4 from the measured value, and mostly too low."}, "notes": ["The crystal is taken as perfectly ordered, and any mixing of its elements on one kind of site, as in a solid solution, would usually lower the conductivity, and greatly if their masses differ widely.", "The conductivity is a mean over directions, for the perfect lattice as it is at 0 K, whether or not that survives to this temperature.", "The force constants were fitted to the forces in 178 randomly displaced supercells, with Born charges found by perturbation theory with r²SCAN.", "The strongest bonds set the cubic forces' share, which says little of a loosely held atom.", "The carriers' medians are weighted by the heat that each mode carries, and that of the free path needn't be the product of the other two. These medians follow whichever modes still carry the heat, so more scattering can raise them.", "Branches are counted from the lowest at each wavevector.", "The phonons' mesh has 1,210 wavevectors, and a listed mode's share of the heat is that of all its equivalent wavevectors together. The modes nearest Γ also stand for the longer waves that the mesh misses, so their shares, and those of the lowest frequencies, depend on the mesh. The four-phonon rates are sampled at random, so the lifetime and share of a mode that is scattered mostly that way can be far off.", "Tunnelling between branches is in the conductivity, and is left out of the shares of the heat and of the medians.", "The grains' walls are taken to scatter every phonon. The values by axis within one grain have the bulk crystal's tunnelling.", "An element's sites are numbered in the order in which the structure lists them.", "Wavevectors q are in the reciprocal axes of the conventional cell.", "The values leave out spin–orbit coupling.", "The remaining notes are on the crystal's structure and ground state.", "The ground state's two gaps alone don't show whether spin–orbit coupling has inverted the bands.", "r²SCAN+rVV10 puts Cu's and Ag's filled d levels too high, so such a compound's gap is typically 0.6 to 1.1 eV too narrow, and can close.", "With spin–orbit coupling a gap in r²SCAN+rVV10 is usually too narrow, unless the bands are inverted, so it needn't be nearer the real one than the gap without."], "caution": "Some of these results are doubtful; see the notes after them.", "values": {"conductivity_W_per_m_K": 0.84, "conductivity_by_axis_W_per_m_K": {"a": 0.85, "b": 0.85, "c": 0.81}, "isotopically_pure_conductivity_W_per_m_K": 0.84, "conductivity_in_100_nm_grains_W_per_m_K": 0.6, "conductivity_by_axis_within_one_100_nm_grain_W_per_m_K": {"a": 0.62, "b": 0.62, "c": 0.56}, "frequency_below_which_heat_is_carried_in_100_nm_grains_cm-1": {"50%": 29, "90%": 81}, "percent_of_heat_by_the_lowest_three_branches_in_100_nm_grains": 48, "lattice_thermal_diffusivity_mm2_per_s": 0.66, "isochoric_heat_capacity_MJ_per_m3_K": 1.27, "heat_carriers": {"median_free_path_nm": 32, "median_speed_km_per_s": 1.5, "median_lifetime_ps": 17, "percent_of_heat_capacity_that_carries_half_the_heat": 0.47}, "frequency_below_which_heat_is_carried_cm-1": {"50%": 18, "90%": 73}, "percent_of_heat_by_frequency_cm-1": {"0 to 10": 18, "10 to 20": 35, "20 to 30": 14, "30 to 40": 9, "40 to 50": 6, "50 to 60": 2, "60 to 70": 6, "70 to 80": 4, "80 to 90": 3, "over 90": 4}, "percent_of_heat_by_branch": {"1": 28, "2": 25, "3": 9, "4": 3, "5": 10, "6": 6, "7 to 24": 20}, "modes_that_carry_the_most_heat": [{"branch": 2, "at": "q = (1/11, 0, 0)", "equivalent_wavevectors": 4, "frequency_cm-1": 8, "speed_km_per_s": 1.7, "lifetime_ps": 130, "percent_of_heat": 5.0}, {"branch": 2, "at": "q = (1/11, 0, 1/5)", "equivalent_wavevectors": 8, "frequency_cm-1": 13, "speed_km_per_s": 1.7, "lifetime_ps": 58, "percent_of_heat": 4.0}, {"branch": 1, "at": "q = (1/11, 0, 1/5)", "equivalent_wavevectors": 8, "frequency_cm-1": 8, "speed_km_per_s": 1.1, "lifetime_ps": 130, "percent_of_heat": 3.9}, {"branch": 3, "at": "q = (0, 0, 1/5)", "equivalent_wavevectors": 2, "frequency_cm-1": 16, "speed_km_per_s": 3.0, "lifetime_ps": 52, "percent_of_heat": 3.5}, {"branch": 3, "at": "q = (1/11, 0, 0)", "equivalent_wavevectors": 4, "frequency_cm-1": 15, "speed_km_per_s": 3.1, "lifetime_ps": 27, "percent_of_heat": 3.2}, {"branch": 1, "at": "q = (1/11, 0, 0)", "equivalent_wavevectors": 4, "frequency_cm-1": 8, "speed_km_per_s": 1.6, "lifetime_ps": 97, "percent_of_heat": 3.2}, {"branch": 2, "at": "q = (1/11, 1/11, 0)", "equivalent_wavevectors": 4, "frequency_cm-1": 12, "speed_km_per_s": 1.7, "lifetime_ps": 86, "percent_of_heat": 2.9}, {"branch": 1, "at": "q = (1/11, 1/11, 1/5)", "equivalent_wavevectors": 8, "frequency_cm-1": 11, "speed_km_per_s": 1.2, "lifetime_ps": 75, "percent_of_heat": 2.2}], "heat_capacity_weighted_anharmonic_linewidth_percent_of_frequency": 5.4, "cubic_forces_at_classical_thermal_displacements_percent_of_harmonic": 23, "four_phonon_percent_of_heat_carrying_phonons_scattering": 31, "tunnelling_percent_of_conductivity": 12}, "structure": {"cell": {"a": 6.387, "c": 12.422}, "sites": [["Ag", "2a", 0, 0, 0], ["Ag", "2c", 0, 0.5, 0.25], ["Cd", "2b", 0, 0, 0.5], ["Ge", "2d", 0, 0.5, 0.75], ["Te", "8g", 0.2334, 0.2579, 0.8699]], "relaxed_in": "r²SCAN+rVV10", "starting_structure": "a calculated one, made by putting other elements into a structure from the Materials Project or the Crystallography Open Database and relaxing it with the learned potential PET-OMat"}, "ground_state": {"method": "r²SCAN+rVV10", "program": "dft", "energy_above_hull_meV_per_atom": 6, "magnetic_order": "none"}, "notes_on_the_results": {"notes": ["The conductivity would be 59% higher without four-phonon scattering, and 1% lower in the relaxation-time approximation.", "Our own correction for the longest sound waves, which phono3py's mesh samples poorly, gives 13% of the conductivity.", "Tunnelling isn't calculated again for the mean values without four-phonon scattering, with one isotope of each element and in grains, but is held at 0.10 W/(m K).", "By the fitted force constants, the lowest optical mode at Γ is 20 cm⁻¹, moving the atoms mostly perpendicular to c, with 48% of its kinetic energy on Ag (29% on Ag2 and 19% on Ag1), 41% on Te and 10% on Cd; and the lowest mode of the waves that double the cell, at the zone-boundary point q = (0, 0, 1), is 21 cm⁻¹, with 52% of its kinetic energy on Ag (32% on Ag2 and 20% on Ag1) and 43% on Te. Under 40 cm⁻¹ the fit can be off by tens of cm⁻¹, and can hide a weak instability.", "At 300 K its phonons are strongly damped. Heat then also shifts their frequencies, which is left out, and can change the value by a third or more.", "A separate calculation of its harmonic spectrum, by frozen waves, found no imaginary mode at its own wavevectors."]}, "run_times": {"this_property": ["Drawing of randomly displaced supercells: 1 s on 4 vCPUs (AMD EPYC).", "r²SCAN+rVV10 single point, 182 runs: from 13 s (24 atoms, 16 k-points) to 90 s (40 atoms, 60 k-points) on 16 vCPUs (AMD EPYC), summing to 89 min.", "r²SCAN DFPT permittivity and Born charges with their ground state (8 atoms, 144 k-points, further k-points of its own for the field's response): 75 s on 16 vCPUs (AMD EPYC).", "phono3py and FourPhonon, phonon Boltzmann transport with three-phonon scattering and randomly sampled four-phonon processes, after a fit of force constants to given forces (8 atoms, 1,210 three-phonon q-points): 2.7 min on 16 vCPUs (AMD EPYC).", "Together these used 25 vCPU-hours."]}}